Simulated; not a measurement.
{"formula": "Cu5V2O10", "space_group": "P2_1/c", "property": "magnetic ordering temperature, exchange couplings and magnons", "method": {"name": "r²SCAN+U (U = 3 eV on Cu and 1 eV on V) fit to collinear orders' energies, with a classical Monte Carlo", "program": "The DFT code and UppASD 6.0.2", "known_error": "Our tests had too few crystals with such spins to give its error."}, "notes": ["These values belong to the calculated collinear order, which may well not be the real one, and another order would have others.", "The couplings are from the energies of collinear orders, with the relaxed crystal held. 23 runs were made, in cells of up to 136 atoms. The k-meshes have 9 to 12 points.", "Without a U, this fit gave KCuF₃ five times its measured temperature, so with spins on Cu its temperatures may be far too high.", "The Curie–Weiss temperature is much rougher than an ordering temperature, and can have the wrong sign where couplings compete.", "A coupling's neighbours are the number of such pairs that an atom of its first site has, on average.", "With the same couplings, quantum spins S would have mean-field and Curie–Weiss temperatures (S + 1)/S times as large as these classical ones.", "With a U the couplings and magnons may still be too strong. Classical spins order too low, which can hide that in the temperature.", "An element's sites are numbered as they come in the structure.", "The remaining notes are on the crystal's structure and ground state.", "In our tests on ten oxides and oxychlorides of divalent Cu, the gap in r²SCAN with a U missed measured ones by 0.4 eV on average, and was from 1.0 too narrow to 0.4 too wide.", "r²SCAN+U can choose the wrong magnetic order, or give one to a crystal that really has none."], "caution": "Some of these results are doubtful; see the notes after them.", "values": {"neel_temperature_K": null, "mean_field_temperature_K": null, "curie_weiss_temperature_K": -20, "model_keeps_the_order": null, "magnon_bandwidth_meV": null, "mean_spins_with_what_they_induce_μB": {"Cu1": 1.0, "Cu2": 1.0, "Cu3": 1.0, "Cu4": 1.0, "Cu5": 1.0}, "chief_couplings": [{"pair": "Cu3–Cu5", "distance_Å": 2.88, "neighbours": 1, "spins": "parallel", "J_meV": 4.4}, {"pair": "Cu2–Cu4", "distance_Å": 2.91, "neighbours": 1, "spins": "parallel", "J_meV": 2.2}, {"pair": "Cu1–Cu4", "distance_Å": 3.02, "neighbours": 1, "spins": "parallel", "J_meV": 4.0}, {"pair": "Cu1–Cu4", "distance_Å": 3.18, "neighbours": 1, "spins": "opposed", "J_meV": 3.6}, {"pair": "Cu3–Cu4", "distance_Å": 3.04, "neighbours": 1, "spins": "opposed", "J_meV": -3.5}, {"pair": "Cu2–Cu3", "distance_Å": 3.14, "neighbours": 1, "spins": "opposed", "J_meV": -4.1}, {"pair": "Cu1–Cu3", "distance_Å": 3.22, "neighbours": 1, "spins": "opposed", "J_meV": 2.5}, {"pair": "Cu1–Cu3", "distance_Å": 3.48, "neighbours": 1, "spins": "opposed", "J_meV": -6.3}, {"pair": "Cu1–Cu2", "distance_Å": 3.79, "neighbours": 1, "spins": "opposed", "J_meV": -15.5}]}, "structure": {"cell": {"a": 8.383, "b": 6.127, "c": 16.156, "beta": 108.04}, "sites": [["Cu", "4e", 0.0367, 0.055, 0.0914], ["Cu", "4e", 0.0595, 0.5634, 0.1021], ["Cu", "4e", 0.1608, 0.1579, 0.7865], ["Cu", "4e", 0.2651, 0.2369, 0.982], ["Cu", "4e", 0.3693, 0.208, 0.6755], ["V", "4e", 0.2157, 0.6807, 0.8293], ["V", "4e", 0.4326, 0.6999, 0.6019], ["O", "4e", 0.0338, 0.2028, 0.9758], ["O", "4e", 0.0752, 0.6702, 0.7252], ["O", "4e", 0.1341, 0.2066, 0.6646], ["O", "4e", 0.1737, 0.0436, 0.3883], ["O", "4e", 0.1877, 0.5725, 0.3764], ["O", "4e", 0.2935, 0.5955, 0.1054], ["O", "4e", 0.3242, 0.0502, 0.0854], ["O", "4e", 0.4001, 0.1796, 0.8028], ["O", "4e", 0.4036, 0.6685, 0.817], ["O", "4e", 0.4904, 0.2476, 0.479]], "relaxed_in": "r²SCAN+U (U = 3 eV on Cu and 1 eV on V)", "starting_structure": "a measured one from the Crystallography Open Database"}, "ground_state": {"method": "r²SCAN+U", "program": "dft", "energy_above_hull_meV_per_atom": 9, "magnetic_order": "antiferromagnetic"}, "notes_on_the_results": {"notes": ["They are fitted to E = −Σ J e·e over pairs of unit vectors, so a positive J favours parallel spins. There are 17 couplings, out to 4.1 Å, which take in those of longer bonds. Of the couplings, 8 are too small to tell from none, and taken as none. The fit has no separate term for 3 bonds within that reach. The fit misses the energies by 0.77 meV per spin, where those energies span 15 meV per spin. So large a misfit could hide weak couplings that matter, so the results are rough.", "All of one atom's couplings add up to: Cu1 +19.7, Cu2 +21.8, Cu3 +15.8, Cu4 +5.99, Cu5 +4.39 meV. In such a sum each counts as positive where it favours this order. In the model, parallel spins lie 9.3 meV per spin above this order, with the structure held.", "Cooled in UppASD, the model ends in a spiral or canted state, 0.63 meV per spin below this order. That gain is 8.5% of the cooled state's energy. In that state the Cu2–Cu4 pairs at 2.91 Å that are parallel in this order have a mean cosine of −0.98, and the Cu1–Cu4 pairs at 3.18 Å that are opposed in this order have a mean cosine of +0.99. The gain is under twice what the fit misses its own energies by, so it doesn't show which state is really lower.", "In a classical Monte Carlo (UppASD) the cooled state orders at 5.9 K, against 77 K in mean field. Since that state isn't the collinear order that was calculated, neither of its temperatures is given as a value. In one direction its order has next to no stiffness, since its layers or chains are hardly coupled or since couplings cancel, and a lone layer or chain of such spins never quite orders. So the Monte Carlo's figure is only an estimate: the temperature at which the order spreads across the finite sample that was simulated, or across one of its layers. Whether and where the real crystal orders would depend on its anisotropy and on quantum fluctuations, which are left out."]}, "run_times": {"this_property": ["r²SCAN+U single point, 23 runs (spin-polarised): from 32 s (68 atoms, 12 k-points) to 4.1 min (136 atoms, 9 k-points) on 16 vCPUs (AMD EPYC), summing to 26 min.", "UppASD, classical Heisenberg Monte Carlo temperature scan with the model's ground state (20 spins and 36 couplings per cell, supercells of some thousands of spins): 3.8 min on 16 vCPUs (Intel Xeon).", "Together these used 8.0 vCPU-hours."]}}